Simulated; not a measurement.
{"material": "amorphous SiO₂/largely crystalline HfO₂ with an oxide layer of 75% Pm and 25% Eu", "family": "dipole layers between amorphous silica and largely crystalline hafnia", "design": {"dopant": "Eu", "codopant": "Pm", "share": 75}, "added_cations_1e14_per_cm2": {"Eu": 1.81, "Pm": 5.44}, "method": "Learned potentials made this structure. NEP89 quenched the two films, and PET-MAD relaxed them, and then, with every mass set to 25 u, melted the middle of the stack at 5000 K, held it at 3200 K for 4.5 ps, cooled it to 1400 K in 9 ps and then to 100 K, and relaxed it. r²SCAN in VASP at 420 eV (PAW, Γ point, dipole correction) then relaxed it for up to 12 steps, towards 0.12 eV/Å. Atoms tagged 0 stayed where the potentials put them, and those tagged 2 moved as one body. A threshold shift is the vacuum step of a blank, which is the same stack with a layer of HfO₂, less this stack's. The learned potential is poor for open 4f shells, so it melted Y in place of Eu, and only the DFT relaxation tells the two apart. There Eu is trivalent, with its 4f electrons held in the core, so their levels are left out of the gap. The learned potential is poor for open 4f shells, so it melted La in place of Pm, and only the DFT relaxation tells the two apart. There Pm is trivalent, with its 4f electrons held in the core, so their levels are left out of the gap. Our DFT code has no PAW file of Eu, Gd or Yb with 4f in the core, so VASP calculated these cells. The undoped ones are our DFT code's.", "check_against_measurements": "This method missed its check: for six elements, differences between mean shifts were 0.32 V off, where 0.25 was allowed and predicting no change gives 0.44. That supports a large change's direction, and not its size. The other quantities are unchecked. No measured shift was compared for Eu. No measured shift was compared for Pm.", "limits": "There is no silicon channel, gate metal or fixed charge, and the layer was put at the interface by hand. The potentials have no explicit long-range electrostatics. PET-MAD's energies favour large dipoles more than r²SCAN's do, so it probably exaggerates differences between layers. The slab's free faces can set its gap. The melt's height is fixed by an assumed volume for each oxide, which the added thickness mostly repeats.", "note": "This is one small glass. Its step scatters from glass to glass by 0.6 to 1.2 V, depending on the layer, so only the mean of many is a prediction. A state's shares are of its weight inside VASP's PAW spheres, and another division would give other shares.", "caution": "Some of these results are doubtful; see the notes after them.", "zero_of_the_shifts": "The blank only adds HfO₂ to HfO₂, which should shift nothing, yet its vacuum step lies 0.26 ± 0.05 V from that of the stack with no layer, for an unknown cause. So the zero of these shifts is unsure by about that much, and those from the blank were mostly more negative than the measured ones.", "threshold_shift_of_all_cells_V": {"mean": -0.5, "standard_error": 0.063, "cells": 128, "mean_from_the_stack_with_no_layer": -0.236}, "r2SCAN": {"vacuum_step_hafnia_less_silica_eV": -0.612, "slab_gap_eV": 4.126, "highest_filled_state_shares": {"O": 0.93, "Si": 0.0, "Hf": 0.03, "Eu": 0.02, "Pm": 0.01}, "lowest_empty_state_shares": {"O": 0.49, "Si": 0.32, "Hf": 0.05, "Eu": 0.02, "Pm": 0.12}, "threshold_shift_V": -0.364, "largest_force_left_eV_per_angstrom": 0.09, "dopants": {"Eu": {"effective_coordination_number": 5.02, "oxygen_bond_angstrom": 2.29, "share_of_its_oxygens_on_Si": 0.2, "share_of_its_oxygens_on_Hf": 0.8}, "Pm": {"effective_coordination_number": 4.6, "oxygen_bond_angstrom": 2.328, "share_of_its_oxygens_on_Si": 0.46, "share_of_its_oxygens_on_Hf": 0.69}}, "Si_O_Si_bridges": 41, "oxygens_on_one_Si": 14, "O_O_bonds": 0}, "structure_from_the_learned_potentials": {"cell_angstrom": [10.5, 10.5, 30.0], "elements": "O O O O O O Si O Si Si Si O O O O O Si Si Si O O O O O O Si Si Si O O O Si O O O O Si O O O O Si O O O O Si Si O O Si Si O O Si O O O O O Si Si Si Si O O O Si O O O Si O O Hf O O Hf O Hf O O O Hf O Hf O O O O Hf O Hf Hf Hf Hf O O O O O O Hf O O O Hf O Hf O O O O Hf O O Hf Hf O O O Hf O O Hf O Hf O O O Hf Hf O O O Hf Hf O O O O Hf O O Eu Pm O Eu O O Pm O Pm O O O O O O O Pm Pm Pm O", "tags": "10111001101101000101001001100010000101111001000010001111001111100101010121112212222122111221211121121122211112112222121221122112211122122111222111111111111111111111", "positions_angstrom": [[7.917, 2.294, 10.49], [5.072, 6.774, 6.763], [5.632, 5.996, 10.501], [7.136, 2.927, 13.127], [8.667, 10.249, 14.588], [7.881, 7.636, 6.426], [1.552, 8.604, 6.768], [5.105, 4.325, 16.356], [4.038, 6.181, 9.947], [4.148, 9.952, 6.601], [0.268, 9.444, 11.765], [3.119, 6.078, 11.305], [2.979, 3.093, 6.67], [7.247, 0.371, 12.204], [3.766, 5.393, 8.493], [9.77, 1.144, 8.858], [4.413, 2.364, 6.902], [7.758, 9.647, 11.231], [8.202, 1.289, 9.262], [3.04, 2.657, 12.109], [1.189, 4.68, 8.252], [5.832, 3.13, 6.594], [5.484, 2.258, 11.336], [2.469, 7.542, 7.633], [9.342, 5.638, 5.705], [1.574, 6.699, 11.497], [4.108, 1.496, 11.872], [9.357, 4.074, 6.152], [6.7, 7.83, 8.618], [0.802, 9.751, 7.632], [1.13, 6.765, 9.954], [0.252, 5.694, 9.113], [4.373, 0.968, 6.054], [9.897, 6.681, 8.113], [2.63, 5.498, 6.17], [4.33, 7.789, 9.711], [3.447, 0.871, 9.055], [9.177, 9.027, 11.705], [3.568, 4.674, 14.213], [4.486, 8.713, 15.631], [0.757, 5.584, 12.34], [7.42, 2.819, 6.874], [1.883, 1.278, 8.872], [0.469, 6.566, 17.361], [0.444, 3.66, 6.064], [4.423, 2.023, 8.49], [1.805, 4.212, 6.795], [0.62, 0.262, 8.871], [6.647, 8.44, 11.206], [3.784, 10.035, 8.194], [9.432, 7.019, 6.572], [6.34, 7.835, 7.04], [1.259, 8.17, 12.138], [9.823, 4.935, 10.189], [5.938, 7.611, 10.016], [10.367, 1.835, 14.966], [8.34, 2.939, 5.466], [7.462, 1.465, 7.807], [2.501, 5.232, 16.588], [3.712, 0.536, 10.607], [3.61, 4.303, 15.781], [9.822, 4.757, 11.82], [0.882, 5.084, 16.862], [3.541, 6.37, 7.218], [8.438, 3.956, 7.55], [7.779, 10.29, 9.756], [2.795, 9.296, 5.896], [7.011, 2.004, 11.841], [5.598, 9.187, 6.476], [0.376, 0.083, 12.94], [0.24, 7.899, 6.029], [10.188, 0.294, 14.432], [7.784, 3.043, 22.516], [5.594, 2.557, 18.372], [2.71, 10.052, 19.948], [6.462, 1.618, 20.674], [7.783, 10.044, 22.517], [3.945, 1.289, 23.014], [8.524, 7.538, 15.82], [1.279, 6.538, 24.109], [7.827, 1.291, 24.474], [10.311, 6.54, 22.715], [10.31, 3.04, 22.717], [4.818, 2.886, 20.28], [2.574, 4.789, 24.485], [1.28, 3.038, 24.109], [2.84, 0.127, 17.843], [1.054, 8.964, 20.523], [9.322, 1.456, 20.905], [7.827, 4.79, 24.472], [6.534, 3.038, 24.103], [1.095, 0.893, 19.806], [9.197, 4.789, 23.001], [8.012, 2.947, 20.447], [6.533, 4.414, 17.87], [9.989, 10.186, 19.978], [0.133, 1.288, 24.529], [3.882, 4.579, 20.92], [8.859, 0.917, 17.06], [5.387, 1.288, 24.534], [7.8, 5.977, 18.316], [2.539, 8.096, 18.704], [1.28, 10.038, 24.109], [0.133, 4.79, 24.531], [2.533, 6.542, 22.527], [0.452, 9.765, 15.475], [0.62, 7.355, 19.283], [6.488, 4.35, 20.061], [6.939, 0.797, 17.996], [10.31, 10.038, 22.718], [5.156, 6.012, 18.296], [3.834, 1.161, 20.909], [5.058, 10.038, 22.722], [6.534, 6.537, 24.102], [2.574, 1.292, 24.486], [5.386, 8.287, 24.534], [3.902, 1.737, 17.383], [9.197, 1.289, 23.002], [9.076, 4.706, 20.852], [2.532, 3.043, 22.526], [7.784, 6.542, 22.516], [7.81, 6.424, 20.25], [5.574, 1.13, 16.365], [2.575, 8.291, 24.483], [3.946, 8.288, 23.012], [9.338, 7.743, 20.433], [9.088, 9.304, 16.493], [5.387, 4.788, 24.534], [7.826, 8.29, 24.471], [6.487, 7.883, 20.378], [6.115, 9.838, 20.608], [9.44, 2.829, 16.669], [0.132, 8.287, 24.531], [5.058, 3.038, 22.722], [10.17, 3.289, 12.309], [6.534, 10.037, 24.104], [9.198, 8.288, 23.001], [1.603, 5.756, 19.851], [7.887, 10.2, 19.509], [5.293, 10.351, 18.91], [5.058, 6.538, 22.72], [3.945, 4.788, 23.013], [2.532, 10.044, 22.527], [4.055, 8.67, 20.865], [8.609, 5.68, 14.759], [5.999, 10.339, 14.58], [8.128, 2.825, 18.429], [3.832, 6.585, 19.915], [0.396, 3.801, 17.817], [0.081, 4.612, 15.493], [1.382, 3.426, 20.246], [0.666, 9.966, 10.3], [1.503, 3.244, 13.607], [3.205, 2.855, 18.944], [8.602, 5.475, 12.573], [4.441, 0.642, 13.19], [7.1, 9.531, 16.869], [10.243, 9.139, 18.194], [2.993, 2.765, 15.918], [7.948, 4.046, 16.204], [2.388, 8.767, 16.502], [5.648, 4.771, 13.001], [6.097, 7.367, 16.582], [6.467, 6.099, 14.514]]}, "structure_after_r2SCAN": {"cell_angstrom": [10.5, 10.5, 30.0], "elements": "O O O O O O Si O Si Si Si O O O O O Si Si Si O O O O O O Si Si Si O O O Si O O O O Si O O O O Si O O O O Si Si O O Si Si O O Si O O O O O Si Si Si Si O O O Si O O O Si O O Hf O O Hf O Hf O O O Hf O Hf O O O O Hf O Hf Hf Hf Hf O O O O O O Hf O O O Hf O Hf O O O O Hf O O Hf Hf O O O Hf O O Hf O Hf O O O Hf Hf O O O Hf Hf O O O O Hf O O Eu Pm O Eu O O Pm O Pm O O O O O O O Pm Pm Pm O", "tags": "10111001101101000101001001100010000101111001000010001111001111100101010121112212222122111221211121121122211112112222121221122112211122122111222111111111111111111111", "positions_angstrom": [[7.825, 2.274, 10.472], [5.072, 6.774, 6.763], [5.654, 5.956, 10.507], [7.269, 2.918, 13.105], [8.877, 10.004, 14.452], [7.881, 7.636, 6.426], [1.552, 8.604, 6.768], [5.115, 3.586, 16.202], [4.052, 6.144, 9.962], [4.148, 9.952, 6.601], [0.334, 9.341, 11.674], [3.104, 5.974, 11.28], [2.979, 3.093, 6.67], [7.345, 0.316, 12.205], [3.766, 5.393, 8.493], [9.77, 1.144, 8.858], [4.413, 2.364, 6.902], [7.821, 9.604, 11.196], [8.202, 1.289, 9.262], [2.906, 2.158, 12.238], [1.189, 4.68, 8.252], [5.832, 3.13, 6.594], [5.441, 2.182, 11.551], [2.469, 7.542, 7.633], [9.342, 5.638, 5.705], [1.576, 6.602, 11.495], [4.14, 1.204, 11.958], [9.357, 4.074, 6.152], [6.7, 7.83, 8.618], [0.802, 9.751, 7.632], [1.132, 6.736, 9.957], [0.252, 5.694, 9.113], [4.373, 0.968, 6.054], [9.897, 6.681, 8.113], [2.63, 5.498, 6.17], [4.341, 7.756, 9.747], [3.447, 0.871, 9.055], [9.237, 8.941, 11.61], [3.77, 4.45, 13.987], [4.808, 8.392, 15.45], [0.708, 5.508, 12.319], [7.42, 2.819, 6.874], [1.883, 1.278, 8.872], [0.601, 6.197, 17.16], [0.444, 3.66, 6.064], [4.423, 2.023, 8.49], [1.805, 4.212, 6.795], [0.62, 0.262, 8.871], [6.694, 8.405, 11.2], [3.784, 10.035, 8.194], [9.432, 7.019, 6.572], [6.34, 7.835, 7.04], [1.306, 8.082, 12.114], [9.813, 4.89, 10.138], [5.955, 7.58, 10.027], [10.566, 1.599, 14.833], [8.34, 2.939, 5.466], [7.462, 1.465, 7.807], [2.696, 4.882, 16.406], [3.827, 0.428, 10.549], [3.71, 3.94, 15.51], [9.776, 4.673, 11.758], [1.098, 4.725, 16.743], [3.541, 6.37, 7.218], [8.438, 3.956, 7.55], [7.808, 10.271, 9.734], [2.795, 9.296, 5.896], [7.022, 1.94, 11.884], [5.598, 9.187, 6.476], [0.497, 0.002, 12.788], [0.24, 7.899, 6.029], [10.391, 0.066, 14.307], [8.026, 2.627, 22.198], [5.838, 2.157, 18.127], [3.009, 9.715, 19.632], [6.742, 1.204, 20.298], [8.025, 9.628, 22.198], [4.187, 0.874, 22.695], [8.725, 7.28, 15.655], [1.522, 6.123, 23.79], [8.07, 0.876, 24.155], [10.554, 6.125, 22.396], [10.553, 2.624, 22.398], [5.076, 2.482, 19.996], [2.817, 4.373, 24.166], [1.522, 2.623, 23.791], [3.196, -0.097, 17.545], [1.334, 8.635, 20.213], [9.563, 1.076, 20.6], [8.069, 4.375, 24.153], [6.777, 2.622, 23.785], [1.401, 0.565, 19.518], [9.44, 4.374, 22.683], [8.267, 2.562, 20.161], [6.718, 4.017, 17.547], [10.305, 9.864, 19.672], [0.376, 0.873, 24.211], [4.105, 4.162, 20.622], [9.183, 0.551, 16.971], [5.63, 0.872, 24.216], [7.996, 5.59, 17.984], [2.815, 7.794, 18.358], [1.523, 9.622, 23.791], [0.375, 4.374, 24.212], [2.776, 6.126, 22.209], [0.71, 9.504, 15.268], [0.906, 7.024, 19.006], [6.731, 3.977, 19.761], [7.16, 0.424, 17.84], [10.552, 9.623, 22.4], [5.388, 5.594, 17.868], [4.1, 0.773, 20.599], [5.3, 9.623, 22.403], [6.776, 6.122, 23.784], [2.817, 0.876, 24.167], [5.629, 7.872, 24.216], [4.155, 1.59, 16.993], [9.44, 0.874, 22.683], [9.329, 4.301, 20.557], [2.775, 2.628, 22.208], [8.027, 6.127, 22.198], [8.092, 5.97, 19.926], [5.819, 0.784, 16.148], [2.817, 7.875, 24.165], [4.189, 7.873, 22.693], [9.614, 7.277, 20.107], [9.358, 9.015, 16.308], [5.629, 4.373, 24.216], [8.069, 7.874, 24.152], [6.718, 7.39, 20.034], [6.426, 9.346, 20.346], [9.672, 2.475, 16.55], [0.375, 7.872, 24.213], [5.3, 2.623, 22.403], [10.131, 3.216, 12.265], [6.777, 9.622, 23.785], [9.44, 7.873, 22.682], [1.88, 5.394, 19.508], [8.173, 9.742, 19.268], [5.6, 9.85, 18.679], [5.301, 6.122, 22.401], [4.187, 4.373, 22.694], [2.775, 9.629, 22.209], [4.306, 8.289, 20.575], [8.815, 5.351, 14.702], [6.227, 9.971, 14.48], [8.337, 2.454, 18.18], [4.131, 6.204, 19.594], [0.629, 3.447, 17.712], [0.292, 4.236, 15.385], [1.747, 3.113, 19.956], [0.721, 9.869, 10.219], [1.469, 3.066, 13.523], [3.472, 2.534, 18.656], [8.511, 5.387, 12.451], [4.614, 0.225, 13.132], [7.369, 9.258, 16.637], [10.557, 8.782, 17.931], [2.975, 2.444, 15.553], [8.141, 3.598, 16.0], [2.738, 8.643, 16.277], [5.87, 4.684, 12.974], [6.429, 7.151, 16.539], [6.598, 5.711, 14.727]]}, "notes_on_the_results": {"known_limit": "Where our DFT code holds a lanthanide's 4f shell in the core, it uses pslibrary's PAW files with an added f projector. That projector was set by agreement with VASP, so a repeat in VASP isn't wholly independent. "}, "run_times": ["melt and quench of 2 cells with the learned potential PET-MAD, 64 runs (164 atoms): 1,916 to 7,999 s each on 4 vCPUs (AMD EPYC, Intel Xeon).", "r²SCAN relaxation in VASP, 128 runs (164 atoms): 861 to 7,116 s each on 16 vCPUs (AMD EPYC, Intel Xeon).", "HSE06 single point in VASP, 4 runs (164 atoms): 1,146 to 2,007 s each on 16 vCPUs (AMD EPYC)."]}